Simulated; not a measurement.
{"formula": "ZnSiP2", "space_group": "I-42d", "property": "an insulator's onset of absorption, refractive index and limiting solar efficiency", "method": {"name": "an absorption spectrum, starting from the crystal as relaxed in r²SCAN", "program": "dft", "settings": {"gap": "G0W0", "wavelength": 589, "thickness": 500}, "run_in": "r²SCAN", "by_quantity": ["optical gap: r²SCAN with independent particles and G₀W₀'s gap, where absorption reaches 1 per μm", "band gap: G₀W₀ from r²SCAN", "birefringence: r²SCAN with independent particles and G₀W₀'s gap, at 589 nm; in size", "birefringence: r²SCAN with independent particles and G₀W₀'s gap, at long wavelengths; in size", "electronic permittivity: r²SCAN with independent particles and G₀W₀'s gap; a mean over directions", "refractive index: r²SCAN with independent particles and G₀W₀'s gap, at 589 nm; a mean over directions", "refractive index: r²SCAN with independent particles and G₀W₀'s gap, at long wavelengths; a mean over directions"], "in_general": "Direct transitions are summed as independent particles, usually on r²SCAN's bands, and all are moved by one shift, to the chosen method's least direct gap. Excitons, local fields, phonons and spin–orbit coupling are left out. Abbe numbers are typically a quarter too high, and absorption near the edge is often only half the measured. The DFT code gives the shifted dielectric function and the gap's transitions, from few k-points, since it interpolates by k·p theory. Our own scripts work out the absorption, indices, Kane energy and a film's limiting efficiency under NREL's ASTM G173 spectrum.", "caveats": ["A shift to G₀W₀'s gap, with no excitons to draw the absorption back down, tends to make the index and its dispersion too low, most where the gap is wide."]}, "notes": ["A shift to G₀W₀'s gap, with no excitons to draw the absorption back down, tends to make the index and its dispersion too low, most where the gap is wide. Our tests of the index and the Abbe number were with HSE06's gap."], "values": {"photon_energy_at_which_absorption_reaches_1_per_μm_in_eV": "3.06 (0.93 eV above the gap)", "height_of_the_onset_of_absorption_above_the_band_gap_in_eV": 0.93, "Kane_energy_of_the_transition_across_the_least_direct_gap_in_eV": 0.0, "spread_of_the_onset_of_absorption_between_polarisations_in_eV": 0.06, "absorption_coefficient_at_589_nm_in_per_μm": 0, "limiting_solar_efficiency_of_a_film_500_nm_thick_in_%": 2.6, "refractive_index_at_589_nm": 3.22, "refractive_index_at_589_nm_if_that_lies_below_the_direct_gap": 3.22, "long-wave_refractive_index_by_independent_particles": 2.97, "electronic_permittivity_by_independent_particles": 8.83, "birefringence_at_589_nm": 0.023, "birefringence_at_589_nm_if_that_lies_below_the_direct_gap": 0.023, "long-wave_birefringence_by_independent_particles": 0.01, "Abbe_number": null, "band_gap_by_G₀W₀_to_which_the_spectrum_is_moved_in_eV": 2.14}, "structure": {"cell": {"a": 5.377, "c": 10.466}, "sites": [["Zn", "4a", 0, 0, 0], ["Si", "4b", 0, 0, 0.5], ["P", "8d", 0.2668, 0.25, 0.125]], "relaxed_in": "r²SCAN", "starting_structure": "a calculated one from the Open Quantum Materials Database"}, "notes_on_the_results": {"notes": ["Optical spectrum by independent particles, in the DFT code with r²SCAN, without excitons, local fields, phonons or spin–orbit coupling. Every transition is moved up by 0.58 eV, which makes the least direct gap the same as in G₀W₀ from r²SCAN, 2.14 eV. That is also its band gap.", "The transition across r²SCAN's least direct gap, at Γ, is forbidden or nearly so: its Kane energy 2|p|²/m is under 0.01 eV. The first one at that point whose mean Kane energy is 1 eV or more lies 1.61 eV higher.", "Averaged over polarisations, absorption reaches 1 per μm (10⁴ cm⁻¹) at 3.06 eV, which is 0.93 eV above the band gap of 2.14 eV, and 10 per μm at 3.60 eV. At 589 nm (2.10 eV) there is none. Direct absorption that is under 1 per μm, but can still matter in a thick piece, begins at the least direct gap of 2.14 eV.", "The polarisations' onsets lie close together: their spread, from where one reaches 1 per μm to where all do, is 0.06 eV.", "Up to 9 eV, the mean ε₂ has a peak of 20 at 4.9 eV.", "With the ions held, the mean permittivity is 8.83 in the static limit, for a long-wave index of 2.97 and a birefringence of 0.010. At 589 nm the mean refractive index is 3.22 (3.22 across c and 3.24 along c), with a birefringence of 0.023. The mean index rises by 0.2200 from 656 to 486 nm, for an Abbe number of 10.1, which doesn't count, since the crystal absorbs at or near those wavelengths.", "Sunlight (AM1.5G) offers 11.8 mA/cm² above the band gap of 2.14 eV, of which a film 500 nm thick on a mirror, with no reflection at its front, absorbs 1.6. With only the radiative loss of a perfect absorber with that gap, the film's efficiency would be 2.6%."]}, "run_times": {"this_calculation": ["G₀W₀@r²SCAN quasiparticle energies with their ground state, 7 runs (8 atoms): from 10 s (4 k-points, 370 bands, 100 eV screening cutoff) to 5.8 min (4×4×4 k-mesh, 370 bands, 100 eV screening cutoff) on 4 vCPUs, summing to 12 min.", "r²SCAN single point with band energies, 2 runs (8 atoms, 75 k-points): 4 s (bands at 6 k-points) and 6 s (bands at 3 k-points) on 4 vCPUs.", "r²SCAN single point with independent-particle optics, 2 runs (8 atoms, 147 k-points): 5 s (1 k-point for the optics, 14 empty bands) and 1.9 min (31 empty bands) on 4 vCPUs.", "Together these used 58 vCPU-minutes."]}}